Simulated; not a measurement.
{"formula": "Sc4Pd3Pt", "space_group": "R-3m", "property": "relaxed structure and formation energy", "method": {"name": "r²SCAN", "program": "dft", "known_error": "On alloys and other crystals with few anions or none in our tests, it missed measured formation enthalpies by 0.05 eV per atom and volumes by 1.5% on average. Its competing phases and elements may have used any of our builds. Put on one zero, their energies agreed within 0.13 meV per atom in nine of ten, but about one magnetic run in fifty ended in another state."}, "notes": ["A learned potential took the relaxation's first steps, and DFT finished it. No distortion of lower symmetry was looked for, except any that an order of spins or orbitals brings, so the crystal may be unstable against one.", "The values with spin–orbit coupling rest on a further run, with no atom moved. All the others leave it out.", "The hull is built from a list of measured and predicted phases of these elements, in the same method. Most of those were relaxed by a learned potential and then loosely by DFT, which in a few left the potential's cell as it was.", "In our tests the cohesive energies of 22 transition metals missed by 0.4 eV per atom on average, and a compound carries its elements' errors in proportion.", "The states at the Fermi level are averaged over about 0.1 eV.", "A label such as Sc1 counts that element's sites, in the structure's order.", "The formation energy is relative to hcp Sc (ferromagnetic in r²SCAN, unlike the real metal; the moments lower that metal by about 40 meV per Sc atom), fcc Pd (ferromagnetic in r²SCAN, unlike the real metal; the moments lower that metal by about 10 meV per Pd atom) and fcc Pt.", "Our list of phases has no other structure of this formula, so none was compared."], "structure": {"cell": {"a": 4.652, "c": 22.8}, "sites": [["Sc", "6c", 0, 0, 0.1257], ["Sc", "6c", 0, 0, 0.3757], ["Pd", "3a", 0, 0, 0], ["Pd", "6c", 0, 0, 0.251], ["Pt", "3b", 0, 0, 0.5]], "relaxed_in": "r²SCAN", "before_relaxation": {"source": "a calculated one from the Alexandria database", "space_group": "R-3m", "cell": {"a": 4.677, "c": 22.914}, "sites": [["Sc", "6c", 0, 0, 0.1256], ["Sc", "6c", 0, 0, 0.3757], ["Pd", "3a", 0, 0, 0], ["Pd", "6c", 0, 0, 0.251], ["Pt", "3b", 0, 0, 0.5]]}}, "values": {"formation_energy_eV_per_atom": -1.022, "energy_above_hull_meV_per_atom": 0, "cohesive_energy_eV_per_atom": 5.28, "band_gap_eV": 0.0, "states_at_fermi_level_per_eV_per_atom": 0.6, "unenhanced_sommerfeld_coefficient_mJ_per_K2_per_mol_of_atoms": 1.42, "density_g_per_cm3": 8.09, "volume_Å3_per_atom": 17.81, "magnetic_order": "none", "formation_energy_with_spin_orbit_eV_per_atom": -1.015, "band_gap_with_spin_orbit_eV": 0.0, "states_at_fermi_level_with_spin_orbit_per_eV_per_atom": 0.61, "dimensions_of_bonding": 3, "is_polar": false, "nearest_neighbours_Å": {"Sc–Pt": 2.83, "Sc–Pd": 2.84}, "neighbours": {"Sc1": "3 Pt at 2.84 Å, 5 Pd (4 at 2.86 and 1 at 2.87 Å) and 6 Sc (3 at 3.27 and 3 at 3.29 Å)", "Sc2": "1 Pt at 2.83 Å, 7 Pd (4 at 2.84 and 3 at 2.85 Å) and 6 Sc (3 at 3.29 and 3 at 3.31 Å)", "Pd1": "8 Sc (6 at 2.85 and 2 at 2.87 Å) and 6 Pd at 3.28 Å", "Pd2": "8 Sc (4 at 2.84 and 4 at 2.86 Å), 3 Pd at 3.28 Å and 3 Pt at 3.30 Å", "Pt": "8 Sc (2 at 2.83 and 6 at 2.84 Å) and 6 Pd at 3.30 Å"}, "lowest_mixture_of_other_formulas": [{"formula": "Sc3Pd2Pt", "space_group": "P-3m1", "share_of_atoms": 0.5, "formation_energy_eV_per_atom": -1.06, "structure_is_from": "Alexandria"}, {"formula": "Sc6Pd5Pt", "space_group": "Immm", "share_of_atoms": 0.5, "formation_energy_eV_per_atom": -0.984, "structure_is_from": "Alexandria"}], "energy_above_that_mixture_meV_per_atom": 0}, "notes_on_the_results": {"notes": ["The relaxed crystal is itself among the listed phases, one from Alexandria.", "No lower state came from starting with parallel spins."]}, "run_times": {"relaxation_and_ground_state": ["The learned potential PET-MAD, first guess at the structure, which DFT may not use (8 atoms): 17 s on 4 vCPUs (AMD EPYC).", "r²SCAN single point, 5 runs (8 atoms): from 9 s (64 k-points, spin-polarised) to 19 s (784 k-points) on 4 vCPUs (AMD EPYC), summing to 62 s.", "r²SCAN relaxation (8 atoms, 256 k-points, 4 steps): 18 s on 4 vCPUs (AMD EPYC).", "r²SCAN single point with band energies (8 atoms, 338 k-points, bands at 154 k-points): 18 s on 4 vCPUs (AMD EPYC).", "r²SCAN single point with density of states (8 atoms, 196 k-points, 1,568-point k-mesh for the density of states): 12 s on 4 vCPUs (AMD EPYC).", "r²SCAN+SOC single point with density of states (8 atoms, 196 k-points, 1,568-point k-mesh for the density of states): 27 s on 16 vCPUs (AMD EPYC).", "Together these used 16 vCPU-minutes."]}}